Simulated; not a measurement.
{"formula": "PrOCl", "space_group": "P4/nmm", "property": "band gap", "method": {"name": "HSE06, without phonons or spin–orbit coupling", "program": "our DFT code"}, "notes": ["Real 4f levels can lie within the gap, and absorb light below it.", "The remaining notes are on the crystal's structure and ground state.", "Pr is calculated as trivalent, with its 4f electrons held in the core, so their moment and levels are left out. Its PAW file is pslibrary's, regenerated with an added f projector that was set by agreement with VASP."], "values": {"band_gap_eV": 5.99, "gap_type": "direct", "valence_top_at": "Γ", "conduction_bottom_at": "Γ", "least_direct_gap_eV": 5.99}, "structure": {"origin_choice": 2, "cell": {"a": 4.092, "c": 6.847}, "sites": [["Pr", "2c", 0.25, 0.25, 0.175], ["O", "2a", 0.75, 0.25, 0], ["Cl", "2c", 0.25, 0.25, 0.6284]], "relaxed_in": "r²SCAN", "starting_structure": "a measured one from the Crystallography Open Database"}, "ground_state": {"method": "r²SCAN", "program": "our DFT code", "energy_above_hull_meV_per_atom": 0, "band_gap_eV": 5.11, "magnetic_order_without_4f_moments": "none"}, "notes_on_the_results": {"on_the_method": {"known_error": "In our tests on crystals other than halides to which it gave 4 to 6 eV, HSE06 missed 14 measured band gaps by 0.4 eV on average, nearly always too narrow, and 28 edges of absorption by as much, either way."}}, "run_times": {"this_property": ["Our DFT code, HSE06 single point with band energies (6 atoms, 75 k-points, bands at 9 k-points): 44 s on 16 vCPUs (AMD EPYC)."]}}